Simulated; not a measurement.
{"formula": "Nb9O21(PO4)", "space_group": "I-4", "property": "point defect", "of": {"defect": "C on O's site", "site": ["O", "8g", 0.053, 0.116, -0.0023]}, "method": {"name": "DD-RSH-CAM supercell at one k-point, with the atoms held where r²SCAN left them after a search in PBEsol, and corrected for its size", "program": "VASP 6.6.1, with our DFT code for the band gap and the permittivities, and pydefect 0.10.1 for the correction", "known_error": "Four deep acceptors' levels were 0.4 to 1.2 eV deeper than measured."}, "notes": ["The remaining notes are on the crystal's structure and ground state.", "The gap in r²SCAN is typically 20 to 30% too narrow, by our tests."], "caution": "Some of these results are doubtful; see the notes after them.", "structure": {"cell": {"a": 15.671, "c": 3.823}, "sites": [["Nb", "2a", 0, 0, 0], ["Nb", "8g", 0.1093, 0.2181, -0.0068], ["Nb", "8g", 0.1131, 0.6709, -0.0036], ["P", "2c", 0, 0.5, 0.25], ["O", "2b", 0, 0, 0.5], ["O", "8g", 0.0106, 0.7198, -0.0097], ["O", "8g", 0.0508, 0.4352, 0.469], ["O", "8g", 0.053, 0.116, -0.0023], ["O", "8g", 0.1128, 0.252, 0.4912], ["O", "8g", 0.1554, 0.3553, -0.0095], ["O", "8g", 0.1753, 0.7799, 0.0175]], "relaxed_in": "r²SCAN", "starting_structure": "a measured one from the Crystallography Open Database"}, "values": {"host_band_gap_eV": 4.79, "stable_charges": [4, 1, -2], "further_charges_may_be_stable": true, "transition_levels": [{"charges": "+4/+1", "above_valence_band_eV": 3.89, "below_conduction_band_eV": 0.9}, {"charges": "+1/-2", "above_valence_band_eV": 4.02, "below_conduction_band_eV": 0.76}]}, "ground_state": {"method": "r²SCAN", "program": "our DFT code", "energy_above_hull_meV_per_atom": 0, "magnetic_order": "none"}, "notes_on_the_results": {"notes": ["By its imaginary polar vibration the perfect crystal would distort at 0 K, and these numbers are for the undistorted form.", "Charges from +4 to −2 were calculated, in a supercell of 105 atoms whose images lie 11.5 Å apart. There, at one mean-value k-point, away from Γ, VASP relaxed 24 defect structures with PBEsol, and then, with r²SCAN, the best at each charge that the defect held. A relaxation stops, often at its first step in the second functional, once it is predicted to gain under 4 meV more in the first or 8 meV in the second, and that gain is counted. One that runs out of steps may have up to 50 meV left. The size correction (after Kumagai and Oba) uses a static permittivity taken as 49 to over 200 by axis. In our DFT code's perturbation theory with r²SCAN a polar vibration is imaginary, at 150i cm⁻¹, so the crystal has no static permittivity of its own, and that vibration is taken as real and very soft. Of three sites it is on the one that is lowest at a charge of −2, by 0.08 and 0.28 eV in PBEsol. Its other charges were started only there, and on another site its levels may differ. Of the seven sites that O has, only three were calculated.", "VASP then ran DD-RSH-CAM on seven of the defect's structures and on the perfect cell, with the atoms held. Those are the states that were stable in r²SCAN or might become so, and the hybrid hasn't tested any other charge. The valence-band top is the perfect cell's highest level, moved by r²SCAN's step from its k-point to the true top, and the gap of 4.8 eV is DD-RSH-CAM's by our DFT code. DD-RSH-CAM's share of exact exchange falls from 100% at short range to 20% at long range, which is the inverse of the crystal's electronic permittivity, and is half way between at 0.4 Å. Where a band edge is made of d levels whose shell isn't full, DD-RSH-CAM's gap can be far too wide: by 1 to 3 eV in the monoxides from MnO to NiO (Liu et al., 2020, J. Phys.: Condens. Matter 32, 015502). In our tests it is 0.7 eV too wide in TiO₂, whose shell is empty, and in LiCoO₂, whose cobalt has no moment, it is 6.5 eV where HSE06 gives 4.2.", "As the Fermi level rises through the gap, the defect's charge goes from +4 to +1, then −2. (+4/+1) lies 3.89 eV above the valence-band top and 0.90 eV below the conduction-band bottom. It takes more than one electron at once (negative U), and there the charge +3 lies 0.34 eV higher and +2 lies 0.05 eV higher. (+1/−2) lies 4.02 eV above the valence-band top and 0.76 eV below the conduction-band bottom. It takes more than one electron at once (negative U), and there the charge 0 lies 0.56 eV higher and −1 lies 0.58 eV higher.", "Counting from the valence-band top, the study from r²SCAN's energies, in HSE06's gap of 3.7 eV, has (+4/+2) at 2.96 eV; (+2/+1) at 2.98 eV; (+1/−2) unsettled at 3.30 eV. That puts (+4/+2) 0.73 eV and (+2/+1) 0.70 eV below HSE06's conduction-band bottom.", "At a charge of −2, it has 2 Nb at 1.84 to 1.90 Å, where O had 2 Nb at 1.83 to 2.00 Å, and lies 0.4 Å off the site. At a charge of +1, with one unpaired electron and 60% of the atoms' spin on one Nb and one C, it has 1 O at 1.28 Å, where O had 2 Nb at 1.83 to 2.00 Å (of which 2 Nb are now 2.07 to 2.22 Å away), and lies 0.9 Å off the site, and one O atom has moved 0.9 Å towards the defect's site. At a charge of +4, it has 2 O at 1.29 Å, where O had 2 Nb at 1.83 to 2.00 Å (of which 2 Nb are now 2.29 to 2.84 Å away), and lies 1.3 Å off the site, and one O atom has moved 1.1 Å towards the defect's site.", "At a charge of +4, DD-RSH-CAM leaves a force of 1.6 eV/Å, net of any in the perfect cell, on an atom, so that state might gain up to some tenths of an eV by relaxing.", "Not every starting structure settled in the search for a distortion that traps an electron at a charge of +2, so a lower state at a charge of +1 may have been missed.", "No charge more positive than +4 was calculated, though it may reach one, so a level may be missing. Only the nearest neighbours are listed, so longer bonds may be left out.", "Another form of this crystal is 1 meV per atom lower, so this one may be unstable to a distortion that this supercell can't hold."]}, "run_times": {"this_property": ["Our DFT code, r²SCAN DFPT permittivity and Born charges with their ground state (35 atoms, 40 k-points, further k-points of its own for the field's response): 40 s on 16 vCPUs (AMD EPYC).", "Our DFT code, RPA@r²SCAN dielectric matrix at one q-point with its ground state (35 atoms, 3 k-points, 1,958 empty bands, 150 eV screening cutoff): 3.3 min on 16 vCPUs (AMD EPYC).", "Our DFT code, DD-RSH-CAM single point (35 atoms, 24 k-points): 4.0 min on 16 vCPUs (AMD EPYC).", "Our DFT code, DD-RSH-CAM's screened stand-in single point with band energies (35 atoms, 24 k-points, bands at 4 k-points): 6.6 min on 16 vCPUs (AMD EPYC).", "Our DFT code, r²SCAN single point (35 atoms, 24 k-points): 21 s on 4 vCPUs (AMD EPYC).", "Our DFT code, HSE06 single point with band energies (35 atoms, 24 k-points, bands at 4 k-points): 5.2 min on 16 vCPUs (AMD EPYC).", "Our DFT code, r²SCAN single point with band energies (35 atoms, 40 k-points, bands at 4 k-points): 15 s on 16 vCPUs (AMD EPYC).", "Our DFT code, r²SCAN DFPT Γ-point phonons, permittivity and Born charges with their ground state (35 atoms, 40 k-points, further k-points of its own for the field's response): 3.6 min on 16 vCPUs (AMD EPYC).", "pydefect, finite-size charge corrections, 39 runs: 2 to 7 s each on 4 vCPUs (AMD EPYC), summing to 2.1 min.", "Its runs, timed or not, include those on the perfect crystal, and the semilocal search for the defect's structures."]}}